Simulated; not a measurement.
{"formula": "Y3Ni4Ge4", "space_group": "Immm", "property": "orbital make-up of the electronic states", "method": {"name": "r²SCAN, with Löwdin's projections of the states", "program": "our DFT code", "known_error": "In our tests on 61 crystals, our DFT code and VASP agreed within 0.05 eV on a centre and 1 point on a share nine times in ten, but another choice of orbitals often changes a share by 10 to 60% of itself, and typically moves a centre by 0.1 eV, or by 0.3 for an early metal's d and 0.7 for a metal's p."}, "notes": ["Our DFT code projects the states on free atoms' orbitals, made orthogonal by Löwdin's method, and our own script averages over energy, so counts and shares are approximate.", "A shell's centre is the mean energy of the middle 80% of its filled states, over all its element's atoms, and its marks are the means around their 10% and 90% points. Its count includes its share of the bonds, so a formally empty shell has one too.", "Energies are from the Fermi level, and states are counted down to −12 eV, or −17 for Y 4d, Ge 4s and Ge 4p. A shell may have gaps between its marks, so its centre is a mean and needn't be a level. Weight in a distant band can pull a mark far out, and the centre too.", "Densities of states are of both spins, and are converged to about 5%, except beside narrow peaks and in dips. Those at the Fermi level are averaged over about 0.1 eV, so beside a steep edge they take in its tail.", "The rest of the states lies in shells that aren't named, such as most elements' outer s, or in no orbital, as between the atoms. Most metals' empty p shells aren't projected on, so their neighbours' counts and shares take in part of that weight.", "The d shell of Y is wide enough to take in part of the neighbours' states, so its weight in the filled states and at the Fermi level can be too high."], "structure": {"cell": {"a": 4.069, "b": 6.687, "c": 13.469}, "sites": [["Y", "2a", 0, 0, 0], ["Y", "4j", 0.5, 0, 0.3705], ["Ni", "8l", 0, 0.3051, 0.3215], ["Ge", "4h", 0, 0.1932, 0.5], ["Ge", "4i", 0, 0, 0.2176]], "relaxed_in": "r²SCAN", "starting_structure": "a calculated one from the Alexandria database"}, "values": {"filled_shells": {"Y 4d": {"electrons_per_atom": 2.2, "centre_eV": -2.71, "lower_mark_eV": -8.0, "upper_mark_eV": -0.5}, "Ni 3d": {"electrons_per_atom": 8.9, "centre_eV": -1.84, "lower_mark_eV": -3.2, "upper_mark_eV": -0.8}, "Ge 4s": {"electrons_per_atom": 1.4, "centre_eV": -9.0, "lower_mark_eV": -10.2, "upper_mark_eV": -5.4}, "Ge 4p": {"electrons_per_atom": 3.1, "centre_eV": -2.98, "lower_mark_eV": -5.3, "upper_mark_eV": -0.7}}, "states_at_the_fermi_level_per_eV_per_atom": 0.53, "mean_states_per_eV_per_atom_in_ranges_from_the_fermi_level": {"−1.5 to 0 eV": 1.12, "−0.3 to 0 eV": 0.53, "0 to 0.3 eV": 0.54, "0 to 1.5 eV": 0.34}, "shares_at_the_fermi_level_percent": {"Ni 3d": 44, "Ge 4p": 25, "Y 4d": 25, "Ge 4s": 1, "the rest": 5}, "states_at_the_fermi_level_per_eV_per_atom_of_its_element": {"Y 4d": 0.49, "Ni 3d": 0.64, "Ge 4s": 0.016, "Ge 4p": 0.37}}, "ground_state": {"method": "r²SCAN", "program": "our DFT code", "energy_above_hull_meV_per_atom": 26, "magnetic_order": "none"}, "notes_on_the_results": {"notes": ["Within 1.5 eV of the Fermi level the density of states, per eV and atom and averaged over about 0.1 eV, is highest (2.41) at −1.40 eV. It stays above half of that from −2.53 to −0.93 eV, which reaches beyond those 1.5 eV. Within 1.5 eV of the Fermi level it is lowest (0.18) at +1.30 eV.", "The remaining notes are on the crystal's structure and ground state.", "Another structure of this formula, one built by analogy with a form of Pr₃Ni₄Ge₄, in space group Immm too but with its atoms arranged differently, lies 19 meV per atom below the crystal."]}, "run_times": {"this_property": ["Our DFT code, r²SCAN single point with density of states (11 atoms, 9×9×9 k-mesh, 17×17×17 k-mesh for the density of states): 81 s on 16 vCPUs (AMD EPYC)."]}}